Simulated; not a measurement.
{"formula": "MgPd6Au5", "space_group": "Cmmm", "property": "orbital make-up of the electronic states", "method": {"name": "r²SCAN, with Löwdin's projections of the states", "program": "our DFT code", "known_error": "In our tests on 61 crystals, our DFT code and VASP agreed within 0.05 eV on a centre and 1 point on a share nine times in ten, but another choice of orbitals often changes a share by 10 to 60% of itself, and typically moves a centre by 0.1 eV, or by 0.3 for an early metal's d and 0.7 for a metal's p."}, "notes": ["Our DFT code projects the states on free atoms' orbitals, made orthogonal by Löwdin's method, and our own script averages over energy, so counts and shares are approximate.", "A shell's centre is the mean energy of the middle 80% of its filled states, over all its element's atoms, and its marks are the means around their 10% and 90% points. Its count includes its share of the bonds, so a formally empty shell has one too.", "Energies are from the Fermi level, and states are counted down to −12 eV. A shell may have gaps between its marks, so its centre is a mean and needn't be a level. Weight in a distant band can pull a mark far out, and the centre too.", "Densities of states are of both spins, and are converged to about 5%, except beside narrow peaks and in dips. Those at the Fermi level are averaged over about 0.1 eV, so beside a steep edge they take in its tail.", "The rest of the states lies in shells that aren't named, such as most elements' outer s, or in no orbital, as between the atoms. Most metals' empty p shells aren't projected on, so their neighbours' counts and shares take in part of that weight.", "These states are calculated without spin–orbit coupling, which would split Au 5d."], "values": {"filled_shells": {"Pd 4d": {"electrons_per_atom": 9.5, "centre_eV": -2.13, "lower_mark_eV": -4.8, "upper_mark_eV": -0.7}, "Au 5d": {"electrons_per_atom": 9.7, "centre_eV": -3.81, "lower_mark_eV": -5.3, "upper_mark_eV": -1.3}}, "states_at_the_fermi_level_per_eV_per_atom": 0.28, "mean_states_per_eV_per_atom_in_ranges_from_the_fermi_level": {"−1.5 to 0 eV": 1.56, "−0.3 to 0 eV": 0.45, "0 to 0.3 eV": 0.22, "0 to 1.5 eV": 0.26}, "shares_at_the_fermi_level_percent": {"Pd 4d": 47, "Au 5d": 20, "the rest": 33}, "states_at_the_fermi_level_per_eV_per_atom_of_its_element": {"Pd 4d": 0.26, "Au 5d": 0.14}}, "structure": {"cell": {"a": 4.494, "b": 13.489, "c": 6.401}, "sites": [["Mg", "2a", 0, 0, 0], ["Pd", "4l", 0, 0.5, 0.2417], ["Pd", "8n", 0, 0.1653, 0.2486], ["Au", "2d", 0, 0, 0.5], ["Au", "4i", 0, 0.3324, 0], ["Au", "4j", 0, 0.3355, 0.5]], "relaxed_in": "r²SCAN", "starting_structure": "a calculated one from the Alexandria database"}, "ground_state": {"method": "r²SCAN", "program": "our DFT code", "energy_above_hull_meV_per_atom": 20, "magnetic_order": "none"}, "repeats": [{"of": "the analysis of the shells", "report": ["Our own script projected VASP's r²SCAN states of our DFT code's structure on free atoms' orbitals, made orthogonal by Löwdin's method, so counts and shares are approximate.", "Filled states per atom, of the shells that this analysis covers, with their centre, and in brackets their mean energies around the 10% and the 90% mark: Pd 4d, 9.5 electrons at −2.11 eV (−4.75 to −0.68); Au 5d, 9.7 electrons at −3.83 eV (−5.32 to −1.32).", "Energies are from the Fermi level, and states are counted down to −12 eV. A shell may have gaps between its marks, and a little weight in a distant band can pull either one far out."]}, {"of": "the analysis of the Fermi level", "report": ["Our own script projected VASP's r²SCAN states of our DFT code's structure on free atoms' orbitals, made orthogonal by Löwdin's method, so counts and shares are approximate.", "States at the Fermi level, per eV and per atom of each element: Pd 4d 0.225 and Au 5d 0.113. So the states there are 47% Pd 4d, 20% Au 5d and 33% in other orbitals.", "All the states, of both spins, per eV and atom: 0.239 at the Fermi level. Below it they average 0.446 over 0.3 eV and 1.564 over 1.5 eV, and above it 0.220 and 0.257.", "Within 1.5 eV of the Fermi level, and averaged over about 0.1 eV, that density is highest (2.65) at −1.45 eV, and stays above half of that from −2.23 to −0.48 eV, which reaches beyond those 1.5 eV. It is lowest (0.20) at +0.30 eV."]}], "notes_on_the_results": {"notes": ["Within 1.5 eV of the Fermi level the density of states, per eV and atom and averaged over about 0.1 eV, is highest (2.64) at −1.45 eV. It stays above half of that from −2.23 to −0.53 eV, which reaches beyond those 1.5 eV. Within 1.5 eV of the Fermi level it is lowest (0.20) at +0.30 eV.", "The remaining notes are on the crystal's structure and ground state.", "Started from a learned potential's guess instead, DFT relaxes the crystal into another form, with space group Cmmm and 16.04 Å³ per atom, which is 10 meV per atom lower.", "Another structure of this formula, one from Alexandria in space group Immm, lies 10 meV per atom below the crystal."]}, "run_times": {"this_property": ["Our DFT code, r²SCAN single point with density of states (12 atoms, 384 k-points, 2,560-point k-mesh for the density of states): 65 s on 16 vCPUs (Intel Xeon)."]}}